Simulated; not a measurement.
{"formula": "HfPtAl", "space_group": "P-62c", "property": "electric field gradients and quadrupole couplings", "method": {"name": "r²SCAN", "program": "dft", "known_error": "These runs use's own PAW data, which differ from the ground state's."}, "notes": ["The gradients are for atoms at rest. Vzz is the tensor's principal value of largest size. A coupling is the size of eQVzz/h, for the isotope's tabulated quadrupole moment Q (Stone, IAEA, INDC(NDS)-0833, 2021). A site's number counts its element's sites in the structure's order.", "Spin–orbit coupling is left out, which can move the gradients at and beside Hf and Pt. In our tests it moved some heavy elements' by next to nothing, and Bi's in Bi₂Se₃ by over half."], "caution": "Some of these results are doubtful; see the notes after them.", "structure": {"cell": {"a": 7.093, "c": 7.175}, "sites": [["Hf", "6h", 0.021, 0.4137, 0.25], ["Pt", "2b", 0, 0, 0.25], ["Pt", "4f", "1/3", "2/3", 0.5292], ["Al", "6g", 0.7413, 0, 0]], "relaxed_in": "r²SCAN", "starting_structure": "a calculated one from the Materials Project"}, "values": {"sites": {"Hf": {"Vzz_1e21_V_per_m2": 14.6, "asymmetry": 0.69, "isotope": "177Hf", "quadrupole_coupling_size_MHz": 1190, "highest_NQR_line_MHz": 242}, "Pt1": {"Vzz_1e21_V_per_m2": 23.5, "asymmetry": 0.0, "Vzz_axis": "along c"}, "Pt2": {"Vzz_1e21_V_per_m2": 17.6, "asymmetry": 0.0, "Vzz_axis": "along c"}, "Al": {"Vzz_1e21_V_per_m2": 1.08, "asymmetry": 0.44, "isotope": "27Al", "quadrupole_coupling_size_MHz": 3.81, "highest_NQR_line_MHz": 1.1}}}, "ground_state": {"method": "r²SCAN", "program": "dft", "energy_above_hull_meV_per_atom": 0, "magnetic_order": "none"}, "notes_on_the_results": {"notes": ["By Löwdin's projections in the DFT code, Pt1's d orbitals hold 8.95 electrons, and dxy + dx²−y² − (dxz + dyz)/2 − dz² is −0.06, with z along the axis of Vzz; Pt2's d orbitals hold 8.84 electrons, and dxy + dx²−y² − (dxz + dyz)/2 − dz² is +0.01, with z along the axis of Vzz. These counts move charge from anions to cations, so they compare only between sites with like neighbours, and to about 0.03 electron. A positive imbalance makes Vzz more positive, but uneven p orbitals, which aren't counted, often outweigh it.", "The gradient at Pt1 and Pt2 is what is left of large parts that cancel.", "At Hf and Al, a coarser mesh of k-points may change the gradient by up to a quarter, or by 0.04 × 10²¹ V/m² where it is small.", "We haven't compared a gradient at Pt1 and Pt2 with measurement, so the known error doesn't cover it.", "The remaining notes are on the crystal's structure and ground state.", "Spin–orbit coupling takes the ground state's density of states at the Fermi level from 0.56 to 0.40 per eV per atom. So large a change may come from a sharp peak, and is then unreliable."]}, "run_times": {"this_property": ["r²SCAN single point with electric field gradients (18 atoms, 9×9×9 k-mesh): 77 s on 4 vCPUs (Intel Xeon).", "r²SCAN single point with electric field gradients on a coarser k-mesh as a check (18 atoms, 7×7×7 k-mesh): 34 s on 4 vCPUs (Intel Xeon).", "r²SCAN single point (18 atoms, 7×7×7 k-mesh): 38 s on 4 vCPUs (AMD EPYC).", "Together these used 9.9 vCPU-minutes."]}}